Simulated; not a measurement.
{"formula": "RbFeOsP2", "space_group": "I-4m2", "property": "electric field gradients and quadrupole couplings", "method": {"name": "r²SCAN", "program": "dft", "known_error": "These runs use the DFT code's usual PAW data, as the ground state did."}, "notes": ["The gradients are for atoms at rest. Vzz is the tensor's principal value of largest size. A coupling is the size of eQVzz/h, for the isotope's tabulated quadrupole moment Q (Stone, IAEA, INDC(NDS)-0833, 2021).", "Spin–orbit coupling is left out, which can move the gradients at and beside Os. In our tests it moved some heavy elements' by next to nothing, and Bi's in Bi₂Se₃ by over half.", "We haven't compared a gradient at Os with measurement, so the known error doesn't cover it.", "The gradients are those of the magnetic state, whose order, uneven filling of the orbitals or slight distortion can give a site a gradient or an asymmetry that the structure's symmetry forbids. Where it makes a site's atoms differ, the largest is given. An NQR line leaves out the hyperfine field of that order, which would split it.", "The remaining notes are on the crystal's structure and ground state.", "r²SCAN can give a metal moments that are too large, or that the real one lacks, and can choose the wrong order."], "caution": "Some of these results are doubtful; see the notes after them.", "structure": {"cell": {"a": 3.804, "c": 14.13}, "sites": [["Rb", "2a", 0, 0, 0], ["Fe", "2c", 0, 0.5, 0.25], ["Os", "2d", 0, 0.5, 0.75], ["P", "4e", 0, 0, 0.3428]], "relaxed_in": "r²SCAN", "starting_structure": "a calculated one from the Open Quantum Materials Database"}, "values": {"sites": {"Rb": {"Vzz_1e21_V_per_m2": -4.46, "asymmetry": 0.01, "isotope": "87Rb", "quadrupole_coupling_size_MHz": 14.4, "highest_NQR_line_MHz": 7.2}, "Fe": {"Vzz_1e21_V_per_m2": -0.3, "asymmetry": 0.07}, "Os": {"Vzz_1e21_V_per_m2": 13.9, "asymmetry": 0.0, "Vzz_axis": "along c", "isotope": "189Os", "quadrupole_coupling_size_MHz": 288, "highest_NQR_line_MHz": 144}, "P": {"Vzz_1e21_V_per_m2": -2.16, "asymmetry": 0.4}}}, "ground_state": {"method": "r²SCAN", "program": "dft", "energy_above_hull_meV_per_atom": 0, "magnetic_order": "antiferromagnetic"}, "notes_on_the_results": {"notes": ["By Löwdin's projections in the DFT code, Os's d orbitals hold 7.18 electrons, and dxy + dx²−y² − (dxz + dyz)/2 − dz² is −0.24, with z along the axis of Vzz. These counts move charge from anions to cations, so they compare only between sites with like neighbours, and to about 0.03 electron. A positive imbalance makes Vzz more positive, but uneven p orbitals, which aren't counted, often outweigh it.", "At Rb, Fe and P, a coarser mesh of k-points may change the gradient by up to a quarter, or by 0.04 × 10²¹ V/m² where it is small."]}, "run_times": {"this_property": ["r²SCAN single point with electric field gradients (10 atoms, 1,944 k-points, spin-polarised): 3.1 min on 16 vCPUs (Intel Xeon).", "r²SCAN single point with electric field gradients on a coarser k-mesh as a check (10 atoms, 864 k-points, spin-polarised): 4.2 min on 4 vCPUs (Intel Xeon).", "r²SCAN single point (10 atoms, 480 k-points, spin-polarised): 30 s on 16 vCPUs (Intel Xeon).", "Together these used 75 vCPU-minutes."]}}